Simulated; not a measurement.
{"formula": "Sr2SiSe2S2", "space_group": "P2_1/m", "property": "orbital make-up of the electronic states", "method": {"name": "r²SCAN+rVV10, with Löwdin's projections of the states", "program": "our DFT code", "known_error": "In our tests on 61 crystals, our DFT code and VASP agreed within 0.05 eV on a centre and 1 point on a share nine times in ten, but another choice of orbitals often changes a share by 10 to 60% of itself, and typically moves a centre by 0.1 eV, or by 0.3 for an early metal's d and 0.7 for a metal's p."}, "notes": ["Our DFT code projects the states on free atoms' orbitals, made orthogonal by Löwdin's method, and our own script averages over energy, so counts and shares are approximate.", "A shell's centre is the mean energy of the middle 80% of its filled states, over all its element's atoms, and its marks are the means around their 10% and 90% points. Its count includes its share of the bonds, so a formally empty shell has one too.", "Energies are from the valence-band top, and states are counted down to −17 eV. A shell may have gaps between its marks, so its centre is a mean and needn't be a level. Weight in a distant band can pull a mark far out, and the centre too.", "The shares of the highest filled and the lowest empty state are means over any states that are degenerate with them. Those within 0.3 eV can differ, since a flatter band nearby can outweigh that state.", "The rest of the states lies in shells that aren't named, such as most elements' outer s, or in no orbital, as between the atoms. Most metals' empty p shells aren't projected on, so their neighbours' counts and shares take in part of that weight.", "The empty d shell of Sr is projected on for the shares, and not for the counts.", "The d shell of Sr is wide enough to take in part of the neighbours' states, so its weight in the filled states can be too high.", "These states are calculated without spin–orbit coupling, which would split Se 4p.", "The remaining notes are on the crystal's structure and ground state.", "The gap in r²SCAN+rVV10 is typically 20 to 30% too narrow, by our tests."], "structure": {"cell": {"a": 6.635, "b": 6.933, "c": 8.359, "beta": 108.62}, "sites": [["Sr", "2e", 0.2057, 0.25, 0.4212], ["Sr", "2e", 0.2829, 0.25, 0.9507], ["Si", "2e", 0.724, 0.25, 0.7961], ["Se", "4f", 0.5022, 0.0039, 0.2685], ["S", "2e", 0.8919, 0.25, 0.0586], ["S", "2e", 0.9197, 0.25, 0.6383]], "relaxed_in": "r²SCAN+rVV10", "starting_structure": "a calculated one, made by putting other elements into a structure from the Materials Project or the Crystallography Open Database and relaxing it with the learned potential PET-OMat"}, "values": {"filled_shells": {"Si 3p": {"electrons_per_atom": 2.3, "centre_eV": null, "lower_mark_eV": null, "upper_mark_eV": -3.1}, "Se 4p": {"electrons_per_atom": 5.0, "centre_eV": -1.9, "lower_mark_eV": -4.4, "upper_mark_eV": -0.6}, "S 3p": {"electrons_per_atom": 5.1, "centre_eV": -2.11, "lower_mark_eV": -4.7, "upper_mark_eV": -0.7}}, "shares_within_0.3_eV_of_the_valence_band_top_percent": {"Se 4p": 73, "S 3p": 18, "Sr 4d": 6, "Si 3p": 1, "the rest": 3}, "shares_within_0.3_eV_of_the_conduction_band_bottom_percent": {"Sr 4d": 48, "Se 4p": 10, "Si 3p": 5, "S 3p": 4, "the rest": 32}, "shares_of_the_highest_filled_state_percent": {"Se 4p": 77, "S 3p": 15, "Sr 4d": 4, "Si 3p": 1, "the rest": 2}, "shares_of_the_lowest_empty_state_percent": {"Sr 4d": 46, "Se 4p": 17, "Si 3p": 3, "S 3p": 1, "the rest": 34}}, "ground_state": {"method": "r²SCAN+rVV10", "program": "our DFT code", "energy_above_hull_meV_per_atom": 43, "magnetic_order": "none"}, "notes_on_the_results": {"notes": ["Part of Si 3p lies far down, among the s bands, which pull its lower mark down to −12.2 eV, and can pull its centre too, which comes out at −6.46 eV, so neither is given as a value.", "The remaining notes are on the crystal's structure and ground state.", "The crystal lies 43 meV per atom above another structure of this formula, one built by analogy with a form of Ba₂SiSe₂S₂, in space group P2_1/m too but with its atoms arranged differently."]}, "run_times": {"this_property": ["Our DFT code, r²SCAN+rVV10 single point with density of states, 2 runs (14 atoms, 4×4×4 k-mesh, 504-point k-mesh for the density of states): 42 s each on 16 vCPUs (AMD EPYC).", "Of these, the runs added for the analysis of the shells (methods run: r²SCAN+rVV10) used 11 vCPU-minutes.", "Of these, the runs added for the analysis of the band edges (methods run: r²SCAN+rVV10) used 11 vCPU-minutes.", "A calculation may also rest on runs that weren't added for it."]}}